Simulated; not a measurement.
{"formula": "Nb2WFe5B2", "space_group": "P4/mbm", "property": "altermagnetism and spin splitting", "method": {"name": "r²SCAN", "program": "dft", "known_error": "Its classing of a given order agreed with a second analysis for all 137 antiferromagnets in our tests, so it is as sure as the calculated order and structure."}, "notes": ["The values leave out spin–orbit coupling.", "The remaining notes are on the crystal's structure and ground state.", "r²SCAN puts the magnetic metals Cr, Fe and Co too low in energy beside many of their compounds, so one that has been made can seem unstable, most of all where that element is among its competing phases.", "r²SCAN can give a metal moments that are too large, or that the real one lacks, and can choose the wrong order."], "caution": "Some of these results are doubtful; see the notes after them.", "structure": {"cell": {"a": 8.677, "c": 3.019}, "sites": [["Nb", "4g", 0.1755, 0.6755, 0], ["W", "2a", 0, 0, 0], ["Fe", "2c", 0, 0.5, 0.5], ["Fe", "8j", 0.0683, 0.2197, 0.5], ["B", "4g", 0.3816, 0.8816, 0]], "relaxed_in": "r²SCAN", "starting_structure": "a calculated one from the Alexandria database"}, "values": {"is_altermagnet": false, "largest_spin_moment_within_a_sphere_μB": 1.4, "best_other_order_less_best_altermagnet_meV_per_magnetic_atom": -1.0}, "ground_state": {"method": "r²SCAN", "program": "dft", "energy_above_hull_meV_per_atom": 186, "magnetic_order": "antiferromagnetic", "kind_of_order_is_decided_in_this_method": false}, "notes_on_the_results": {"notes": ["In the calculated order, spins are opposed in half of the Fe1–Fe2 pairs at 2.50 Å and in all of the Fe2–Fe2 pairs at 2.60 Å. An element's sites are numbered as they come in the structure. The real crystal's pattern can be another.", "It isn't an altermagnet, since a translation takes one spin's atoms to the other's, which makes the two spins' bands the same at every k-point. Of the orders that were searched, the best altermagnet lies within 4 meV per Fe of it, which is too close to rank. That compares the best order of each sort on the structure and k-points of the search's rougher runs, and so leaves out what each gains by relaxing.", "The remaining notes are on the crystal's structure and ground state.", "The magnetic order is undecided, since the lowest states are too close to rank with confidence.", "In its magnetic order, a distortion strains the crystal by up to 0.3% and shifts atoms by up to 0.01 Å, which is averaged out in the structure that is given."]}}